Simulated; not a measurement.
{"material": "amorphous Mg₀.₇Al₀.₃O₁.₁₅ on monolayer MoS₂", "family": "amorphous insulators on monolayer channels", "design": {"channel": "MoS2", "host": "Mg", "guest": "Al", "share": 0.3, "nitrogen": 0}, "what": "one periodic stack of amorphous Mg₀.₇Al₀.₃O₁.₁₅ and monolayer MoS₂, with two interfaces", "formula": "Al20Mg46Mo12H8O80S24", "method": "A stack is periodic, with one perfect trigonal prismatic sheet of 12 formula units between the two faces of a film of the insulator. The film was melted and quenched alone by the learned potential PET-MAD, with every mass set to 25 u, and four hydrogens on each face, which extra anions balance (two H₂O in an oxide). Restraints kept it within 21 Å, the anions apart, and each hydrogen on an anion near its face. That potential, with D3's dispersion, laid the sheet on the film and set the stack's height. Then r²SCAN+rVV10 relaxed its atoms for up to about eight steps at Γ, and r²SCAN at one other k-point lined up the sheet and the film's middle by the potentials at their atoms. The insulator's edges are medians over 6 cells of the glass alone, which PET-MAD quenched and r²SCAN relaxed. They are from PBE0 with 1/ε∞ of exact exchange, in one snapshot of PET-MAD's zero-point and 300 K vibrations. The sheet is cut from the 2H crystal, as r²SCAN+rVV10 relaxes that. Its edges are the free sheet's in HSE06, each moved as spin–orbit coupling moves r²SCAN's. The code is our DFT code, but for the crystal, the spin–orbit shifts and the glass's ε∞, which are VASP's.", "check_against_measurements": {"summary": "This method failed its check, against 20 barriers for holes by photoemission on MoS₂ and WS₂ of one or more layers. A change of insulator was 1.31 eV off (root mean square), where 0.5 was allowed and predicting no change gives 1.28. The values were 1.0 eV off, and the worst, one each of TiO₂ and ZnO, 2.5 eV. Three changes of channel on silica were 0.95 eV off, against 0.57. Six conduction edges by internal photoemission were from 0.4 eV too low to 1.4 eV too high. These figures are from before hydrogen was tethered to the anions in the melt. The channel's gap, which the barrier for electrons subtracts, is unchecked, as are the density, the permittivity and the bonds.", "properties": {}}, "caveats": ["The barriers rest on the dipoles of the film's faces, which the potential and the assumed amount of hydrogen set, and the standard errors leave that out. The potential feels no long-range field, and nothing keeps a film unpolarised. So a stack's barriers are for the film's middle, between faces whose own can differ by 2 eV. An insulator that is grown on a sheet may meet it quite differently, and its screening of the sheet's gap isn't included.", "A stack has a gap if r²SCAN gives it over 0.3 eV at its one k-point. The others are averaged in, and the mean is unsound if they are the majority.", "By our own rule, a cell is partly crystallised if its cations' strongest Bragg peak is over half a perfect crystal's. Glassy ones have 0.15 to 0.4 of it, and some lie between.", "The hybrid's gaps of these glasses can miss those of real films by about 2 eV either way. Silica's is 9.9 eV against a measured 8.9 (Afanas'ev and Stesmans, 2000).", "The quick quench leaves defects in some films, such as molecules of water, or silicon with under four anions."], "this_stack": {"electron_barrier_ev": 2.67, "hole_barrier_ev": 1.388, "r2scan_gap_at_one_k_point_ev": 1.571}, "mean_of_all_stacks": {"electron_barrier_ev": 3.014, "hole_barrier_ev": 1.044, "percent_with_a_gap": 100.0}, "partly_crystallised": false, "strongest_bragg_peak_of_the_cations": 0.203, "closest_pair_across_without_hydrogen": {"atoms": "S–O", "angstrom": 2.8}, "hydrogens_on_no_anion": 0, "oxygens_with_two_or_more_hydrogens": 0, "quench_ps": 14.7, "structure_from_learned_potential": {"lattice_angstrom": [[11.0, 0.0, 0.0], [-5.5, 9.526, 0.0], [0.0, 0.0, 26.286]], "sites_fractional": [["Mo", 0.1879, 0.6864, 0.0528], ["S", 0.8545, 0.3505, 0.9959], ["S", 0.855, 0.3526, 0.1135], ["Mo", 0.3549, 0.0202, 0.0532], ["S", 0.0198, 0.6856, 0.9943], ["S", 0.0223, 0.6866, 0.1128], ["Mo", 0.1886, 0.1858, 0.0536], ["S", 0.8557, 0.8542, 0.9957], ["S", 0.8554, 0.853, 0.1132], ["Mo", 0.3551, 0.5187, 0.0527], ["S", 0.0209, 0.1853, 0.9949], ["S", 0.0224, 0.1857, 0.1132], ["Mo", 0.5234, 0.8552, 0.0526], ["S", 0.1871, 0.5185, 0.9939], ["S", 0.1906, 0.5216, 0.1121], ["Mo", 0.5213, 0.3529, 0.0534], ["S", 0.1879, 0.0193, 0.9947], ["S", 0.1892, 0.0202, 0.1127], ["Mo", 0.69, 0.6867, 0.0538], ["S", 0.3548, 0.3517, 0.9939], ["S", 0.355, 0.3533, 0.1124], ["Mo", 0.8547, 0.0193, 0.0542], ["S", 0.5237, 0.6879, 0.9946], ["S", 0.5218, 0.6879, 0.1111], ["Mo", 0.6876, 0.1848, 0.0544], ["S", 0.3551, 0.8533, 0.9936], ["S", 0.3561, 0.8532, 0.1115], ["Mo", 0.8546, 0.5191, 0.054], ["S", 0.5225, 0.1866, 0.9946], ["S", 0.52, 0.1865, 0.1128], ["Mo", 0.022, 0.8531, 0.054], ["S", 0.6889, 0.5198, 0.9946], ["S", 0.6874, 0.5192, 0.1128], ["Mo", 0.0217, 0.3518, 0.0541], ["S", 0.6902, 0.0211, 0.9943], ["S", 0.6875, 0.0183, 0.1132], ["O", 0.8398, 0.7745, 0.8785], ["O", 0.4437, 0.2019, 0.5266], ["Mg", 0.0967, 0.7282, 0.6906], ["Al", 0.2632, 0.312, 0.348], ["O", 0.5501, 0.5065, 0.7033], ["O", 0.5548, 0.5287, 0.5524], ["Al", 0.2562, 0.4621, 0.2517], ["Al", 0.0828, 0.8548, 0.6053], ["Al", 0.5791, 0.9941, 0.8303], ["Mg", 0.4229, 0.86, 0.7427], ["Mg", 0.2252, 0.0344, 0.695], ["O", 0.8605, 0.4752, 0.4338], ["O", 0.9664, 0.2745, 0.4402], ["Al", 0.6343, 0.2581, 0.6527], ["Mg", 0.6046, 0.4062, 0.5147], ["O", 0.4787, 0.9627, 0.5189], ["Mg", 0.6536, 0.7354, 0.8622], ["O", 0.1519, 0.7561, 0.501], ["O", 0.411, 0.5577, 0.2192], ["O", 0.3569, 0.7183, 0.4189], ["O", 0.0477, 0.7752, 0.7884], ["Mg", 0.3623, 0.6046, 0.3524], ["O", 0.8636, 0.6112, 0.7116], ["Mg", 0.85, 0.0715, 0.4415], ["O", 0.3083, 0.9061, 0.6926], ["O", 0.9039, 0.9577, 0.4035], ["O", 0.8822, 0.2061, 0.722], ["Mg", 0.4931, 0.8075, 0.5512], ["O", 0.5735, 0.6776, 0.4186], ["Al", 0.1202, 0.8388, 0.3256], ["Mg", 0.4125, 0.7265, 0.195], ["O", 0.1614, 0.9445, 0.8669], ["O", 0.8199, 0.3629, 0.6398], ["O", 0.3539, 0.7744, 0.6061], ["O", 0.9416, 0.0709, 0.5075], ["O", 0.9335, 0.1354, 0.6145], ["O", 0.0513, 0.881, 0.6701], ["Mg", 0.3593, 0.8114, 0.2841], ["O", 0.5253, 0.8761, 0.24], ["O", 0.9367, 0.0183, 0.7917], ["Mg", 0.1081, 0.2871, 0.5031], ["Al", 0.9419, 0.604, 0.7689], ["O", 0.2348, 0.6508, 0.8279], ["O", 0.2319, 0.2852, 0.5679], ["O", 0.2336, 0.4378, 0.3909], ["Mg", 0.3541, 0.5594, 0.4547], ["Mg", 0.8272, 0.0543, 0.6739], ["O", 0.7707, 0.0571, 0.3087], ["O", 0.0685, 0.5642, 0.7387], ["Mg", 0.3526, 0.2337, 0.4588], ["Mg", 0.9387, 0.6362, 0.486], ["O", 0.7736, 0.6202, 0.3654], ["Mg", 0.8479, 0.7625, 0.6794], ["Al", 0.6408, 0.8896, 0.2877], ["O", 0.6779, 0.7418, 0.7895], ["O", 0.2651, 0.984, 0.595], ["Mg", 0.9208, 0.02, 0.3305], ["O", 0.3982, 0.5035, 0.6262], ["Mg", 0.5756, 0.5161, 0.3836], ["O", 0.7458, 0.6422, 0.6219], ["O", 0.244, 0.3011, 0.2751], ["Mg", 0.3517, 0.2068, 0.5923], ["Mg", 0.2954, 0.9781, 0.5126], ["Mg", 0.7119, 0.1812, 0.7563], ["Mg", 0.3063, 0.6073, 0.6495], ["O", 0.0527, 0.4273, 0.5321], ["O", 0.4108, 0.9442, 0.8074], ["O", 0.3149, 0.3833, 0.4836], ["O", 0.2949, 0.1867, 0.381], ["Al", 0.0482, 0.3424, 0.3811], ["O", 0.8592, 0.7655, 0.4844], ["Mg", 0.5596, 0.5778, 0.2667], ["O", 0.8069, 0.4841, 0.5344], ["Mg", 0.9305, 0.5785, 0.3689], ["Al", 0.3673, 0.4641, 0.5501], ["Al", 0.6841, 0.3381, 0.4199], ["Mg", 0.569, 0.6844, 0.7268], ["O", 0.9743, 0.8832, 0.5672], ["Mg", 0.2186, 0.8282, 0.8288], ["Al", 0.8395, 0.3552, 0.8413], ["Al", 0.7668, 0.9138, 0.7676], ["O", 0.3555, 0.6149, 0.5288], ["O", 0.0265, 0.9257, 0.3168], ["O", 0.4701, 0.578, 0.8807], ["O", 0.0081, 0.6713, 0.2993], ["O", 0.712, 0.5389, 0.2549], ["Mg", 0.6765, 0.4505, 0.7366], ["Mg", 0.8505, 0.5397, 0.606], ["O", 0.6276, 0.236, 0.3636], ["O", 0.9574, 0.4052, 0.3408], ["O", 0.5485, 0.0873, 0.6245], ["Al", 0.5379, 0.8128, 0.4029], ["Mg", 0.776, 0.2284, 0.3264], ["O", 0.6398, 0.9734, 0.7658], ["O", 0.2551, 0.2117, 0.6728], ["Mg", 0.0147, 0.2204, 0.7783], ["Mg", 0.8733, 0.3485, 0.4916], ["O", 0.1143, 0.4289, 0.6427], ["Al", 0.9936, 0.9403, 0.5036], ["Mg", 0.9878, 0.8902, 0.8298], ["O", 0.6446, 0.9727, 0.4322], ["O", 0.7037, 0.178, 0.8322], ["Mg", 0.9722, 0.3963, 0.6927], ["Mg", 0.8421, 0.7105, 0.2962], ["Al", 0.564, 0.5086, 0.6283], ["Mg", 0.2404, 0.8015, 0.4314], ["O", 0.5084, 0.8114, 0.3372], ["Al", 0.8287, 0.0515, 0.5595], ["O", 0.5612, 0.3879, 0.4388], ["O", 0.9953, 0.3651, 0.8176], ["Al", 0.379, 0.9341, 0.6291], ["O", 0.3023, 0.9309, 0.3186], ["O", 0.2512, 0.5835, 0.2953], ["Mg", 0.7463, 0.7277, 0.5538], ["Mg", 0.7884, 0.759, 0.4154], ["O", 0.2308, 0.7176, 0.2211], ["O", 0.6937, 0.8766, 0.5627], ["O", 0.3878, 0.0081, 0.4305], ["Mg", 0.9441, 0.3292, 0.5925], ["O", 0.6173, 0.2567, 0.7179], ["Mg", 0.3883, 0.6932, 0.8715], ["O", 0.1999, 0.3902, 0.7576], ["Mg", 0.4152, 0.0999, 0.3619], ["O", 0.0674, 0.2118, 0.3485], ["O", 0.4372, 0.4751, 0.3309], ["Al", 0.1503, 0.5051, 0.7874], ["O", 0.6654, 0.2194, 0.4695], ["O", 0.759, 0.8692, 0.7011], ["O", 0.0804, 0.4028, 0.2298], ["O", 0.5506, 0.339, 0.6215], ["O", 0.8016, 0.4518, 0.7945], ["O", 0.399, 0.6866, 0.7143], ["O", 0.0564, 0.6821, 0.6134], ["O", 0.8663, 0.4479, 0.8971], ["Mg", 0.1812, 0.6318, 0.5496], ["O", 0.1605, 0.0301, 0.4749], ["O", 0.5713, 0.8627, 0.869], ["Mg", 0.1363, 0.2613, 0.6305], ["O", 0.0859, 0.7895, 0.392], ["O", 0.7095, 0.7778, 0.2849], ["Mg", 0.0654, 0.5442, 0.2744], ["O", 0.7877, 0.1848, 0.5479], ["Mg", 0.3387, 0.3976, 0.7068], ["Mg", 0.1038, 0.0015, 0.3987], ["Al", 0.5448, 0.0406, 0.4587], ["Mg", 0.5948, 0.1506, 0.5495], ["H", 0.7263, 0.5132, 0.2216], ["H", 0.2001, 0.7685, 0.2], ["H", 0.0415, 0.3579, 0.1979], ["H", 0.1551, 0.22, 0.2669], ["H", 0.2057, 0.0066, 0.8949], ["H", 0.4413, 0.49, 0.8969], ["H", 0.8317, 0.5125, 0.8981], ["H", 0.8757, 0.7869, 0.9125]]}, "structure_after_r2scan": {"lattice_angstrom": [[11.0, 0.0, 0.0], [-5.5, 9.526, 0.0], [0.0, 0.0, 26.286]], "sites_fractional": [["Mo", 0.2641, 0.7384, 0.0475], ["S", 0.9328, 0.405, 0.9892], ["S", 0.9302, 0.4042, 0.1079], ["Mo", 0.4315, 0.0722, 0.0484], ["S", 0.0967, 0.738, 0.9884], ["S", 0.0982, 0.7384, 0.1072], ["Mo", 0.2647, 0.2388, 0.0486], ["S", 0.931, 0.9052, 0.9897], ["S", 0.9322, 0.9061, 0.1083], ["Mo", 0.4312, 0.5713, 0.0479], ["S", 0.0976, 0.2387, 0.9892], ["S", 0.0975, 0.238, 0.1082], ["Mo", 0.5982, 0.9055, 0.0474], ["S", 0.2639, 0.5708, 0.9885], ["S", 0.2654, 0.573, 0.1071], ["Mo", 0.5973, 0.4044, 0.0485], ["S", 0.2648, 0.0723, 0.9892], ["S", 0.2647, 0.0718, 0.1079], ["Mo", 0.7648, 0.7388, 0.0494], ["S", 0.4309, 0.4044, 0.9887], ["S", 0.4312, 0.4055, 0.1079], ["Mo", 0.9307, 0.0718, 0.0485], ["S", 0.5993, 0.7382, 0.9889], ["S", 0.5961, 0.7389, 0.1079], ["Mo", 0.7645, 0.2384, 0.048], ["S", 0.4312, 0.9059, 0.9882], ["S", 0.4313, 0.9042, 0.107], ["Mo", 0.9313, 0.571, 0.0484], ["S", 0.5975, 0.2382, 0.9888], ["S", 0.5981, 0.2383, 0.1078], ["Mo", 0.0979, 0.9051, 0.0484], ["S", 0.7644, 0.5726, 0.9901], ["S", 0.7645, 0.5707, 0.1082], ["Mo", 0.0976, 0.4049, 0.0489], ["S", 0.7651, 0.0721, 0.9882], ["S", 0.7635, 0.0713, 0.1075], ["O", 0.811, 0.7496, 0.88], ["O", 0.4326, 0.1886, 0.5254], ["Mg", 0.0703, 0.7155, 0.6949], ["Al", 0.255, 0.3017, 0.3462], ["O", 0.5172, 0.4892, 0.706], ["O", 0.5403, 0.5137, 0.5523], ["Al", 0.2517, 0.4612, 0.2481], ["Al", 0.065, 0.8431, 0.6083], ["Al", 0.5559, 0.9791, 0.8337], ["Mg", 0.3969, 0.8421, 0.7449], ["Mg", 0.2033, 0.0271, 0.6966], ["O", 0.8503, 0.4638, 0.4347], ["O", 0.9568, 0.2599, 0.4406], ["Al", 0.6134, 0.2454, 0.6545], ["Mg", 0.5929, 0.3954, 0.5146], ["O", 0.4664, 0.951, 0.5194], ["Mg", 0.6269, 0.7204, 0.8651], ["O", 0.1385, 0.7439, 0.5013], ["O", 0.4092, 0.554, 0.2163], ["O", 0.3441, 0.7055, 0.4173], ["O", 0.0178, 0.763, 0.7909], ["Mg", 0.3525, 0.5951, 0.3502], ["O", 0.8354, 0.5993, 0.7146], ["Mg", 0.8382, 0.0567, 0.4426], ["O", 0.2888, 0.8965, 0.696], ["O", 0.8958, 0.946, 0.404], ["O", 0.8594, 0.1921, 0.725], ["Mg", 0.4791, 0.797, 0.5537], ["O", 0.5614, 0.6656, 0.4172], ["Al", 0.1117, 0.8268, 0.3246], ["Mg", 0.4247, 0.7294, 0.1929], ["O", 0.134, 0.9332, 0.8696], ["O", 0.7992, 0.3497, 0.6419], ["O", 0.3365, 0.7649, 0.608], ["O", 0.9273, 0.0562, 0.5093], ["O", 0.9209, 0.1247, 0.6164], ["O", 0.0302, 0.8712, 0.6726], ["Mg", 0.3553, 0.8082, 0.2805], ["O", 0.5305, 0.8762, 0.239], ["O", 0.9034, 0.0029, 0.7974], ["Mg", 0.0955, 0.2721, 0.5057], ["Al", 0.9091, 0.591, 0.7724], ["O", 0.1779, 0.6214, 0.84], ["O", 0.2212, 0.2752, 0.5711], ["O", 0.2255, 0.4272, 0.3888], ["Mg", 0.3443, 0.5479, 0.4541], ["Mg", 0.8138, 0.0449, 0.6757], ["O", 0.7655, 0.046, 0.3104], ["O", 0.0343, 0.5455, 0.7453], ["Mg", 0.3419, 0.2251, 0.4586], ["Mg", 0.9241, 0.6228, 0.4884], ["O", 0.764, 0.6094, 0.3651], ["Mg", 0.8263, 0.7524, 0.6807], ["Al", 0.6358, 0.8802, 0.2885], ["O", 0.6472, 0.727, 0.7918], ["O", 0.2475, 0.9748, 0.5986], ["Mg", 0.9145, 0.0071, 0.3309], ["O", 0.3846, 0.5052, 0.6235], ["Mg", 0.5654, 0.5042, 0.3825], ["O", 0.7221, 0.6268, 0.6248], ["O", 0.2304, 0.2976, 0.2728], ["Mg", 0.3402, 0.1942, 0.588], ["Mg", 0.2834, 0.9656, 0.5121], ["Mg", 0.689, 0.1681, 0.7582], ["Mg", 0.2864, 0.5962, 0.651], ["O", 0.0406, 0.4137, 0.5344], ["O", 0.3757, 0.8864, 0.8172], ["O", 0.2995, 0.3707, 0.4847], ["O", 0.2854, 0.1762, 0.3805], ["Al", 0.0401, 0.3261, 0.3818], ["O", 0.8449, 0.7521, 0.485], ["Mg", 0.5532, 0.5679, 0.2658], ["O", 0.7932, 0.4712, 0.5364], ["Mg", 0.9211, 0.5715, 0.3709], ["Al", 0.3548, 0.4568, 0.5511], ["Al", 0.6733, 0.3269, 0.4207], ["Mg", 0.5466, 0.6715, 0.7271], ["O", 0.9566, 0.8667, 0.5685], ["Mg", 0.1777, 0.8026, 0.8344], ["Al", 0.7898, 0.3373, 0.8452], ["Al", 0.7375, 0.899, 0.7705], ["O", 0.3444, 0.6073, 0.5276], ["O", 0.0123, 0.907, 0.3142], ["O", 0.4327, 0.575, 0.8787], ["O", 0.0013, 0.656, 0.3], ["O", 0.706, 0.5317, 0.2523], ["Mg", 0.6464, 0.4366, 0.7383], ["Mg", 0.8315, 0.5279, 0.6081], ["O", 0.6164, 0.225, 0.3643], ["O", 0.9476, 0.388, 0.3417], ["O", 0.5304, 0.0747, 0.6264], ["Al", 0.5254, 0.8013, 0.4023], ["Mg", 0.7642, 0.2115, 0.3304], ["O", 0.6117, 0.9608, 0.7687], ["O", 0.2195, 0.2046, 0.6863], ["Mg", 0.9825, 0.2039, 0.784], ["Mg", 0.8622, 0.3347, 0.4925], ["O", 0.0961, 0.4168, 0.6479], ["Al", 0.9791, 0.9255, 0.5051], ["Mg", 0.9584, 0.8769, 0.8325], ["O", 0.6324, 0.9604, 0.4321], ["O", 0.6558, 0.1627, 0.8338], ["Mg", 0.9494, 0.3835, 0.6958], ["Mg", 0.8357, 0.7012, 0.2958], ["Al", 0.5395, 0.4939, 0.6303], ["Mg", 0.2291, 0.7886, 0.4316], ["O", 0.4996, 0.8025, 0.3362], ["Al", 0.8158, 0.0392, 0.5614], ["O", 0.5508, 0.3777, 0.4386], ["O", 0.9433, 0.3397, 0.8233], ["Al", 0.3603, 0.9231, 0.6321], ["O", 0.2934, 0.9216, 0.3169], ["O", 0.2452, 0.5807, 0.2918], ["Mg", 0.7278, 0.713, 0.5555], ["Mg", 0.7763, 0.7472, 0.4157], ["O", 0.2515, 0.7317, 0.2125], ["O", 0.6794, 0.865, 0.5655], ["O", 0.3757, 0.9953, 0.4308], ["Mg", 0.9281, 0.318, 0.5948], ["O", 0.5961, 0.2446, 0.7199], ["Mg", 0.3693, 0.7058, 0.8612], ["O", 0.1677, 0.3774, 0.7714], ["Mg", 0.4039, 0.0875, 0.3621], ["O", 0.0602, 0.1988, 0.3475], ["O", 0.4288, 0.4639, 0.3288], ["Al", 0.1027, 0.4824, 0.7974], ["O", 0.6551, 0.2075, 0.4696], ["O", 0.7363, 0.8586, 0.7038], ["O", 0.0777, 0.4076, 0.2248], ["O", 0.5248, 0.3232, 0.6247], ["O", 0.766, 0.4452, 0.7997], ["O", 0.3719, 0.6672, 0.7181], ["O", 0.0356, 0.6707, 0.6184], ["O", 0.7877, 0.4128, 0.9031], ["Mg", 0.1709, 0.6195, 0.5479], ["O", 0.147, 0.0173, 0.4767], ["O", 0.5645, 0.8602, 0.8742], ["Mg", 0.1247, 0.2543, 0.6339], ["O", 0.0784, 0.7822, 0.3914], ["O", 0.7004, 0.7656, 0.2845], ["Mg", 0.047, 0.5162, 0.2809], ["O", 0.7753, 0.1726, 0.5493], ["Mg", 0.3043, 0.3882, 0.7196], ["Mg", 0.0953, 0.9878, 0.4005], ["Al", 0.5333, 0.0288, 0.4591], ["Mg", 0.583, 0.1375, 0.5505], ["H", 0.7244, 0.5016, 0.2205], ["H", 0.2168, 0.7836, 0.1942], ["H", 0.0224, 0.3305, 0.2025], ["H", 0.1367, 0.2199, 0.2676], ["H", 0.1845, 0.0009, 0.8955], ["H", 0.3812, 0.4757, 0.873], ["H", 0.7708, 0.4897, 0.8973], ["H", 0.8502, 0.75, 0.9126]]}, "definitions": "The barrier for holes is the channel's valence edge less the insulator's, and that for electrons is the insulator's conduction edge less the channel's. By our own rule, the glass's valence edge passes over one filled level for every 20 anions, which in oxides usually puts it 0.2 to 0.7 eV under the highest, and with nitrogen can put it further. Its conduction edge passes over up to as many empty levels that are spread over fewer than ten atoms.", "run_times": ["r²SCAN and HSE06 on the channel in our DFT code, 2 runs (3 to 12 atoms): 8 to 30 s each on 16 vCPUs (AMD EPYC, Intel Xeon).", "melt, quench and vibrations of the glass with PET-MAD, 6 runs (129 atoms): 3,215 to 3,412 s each on 4 vCPUs (AMD EPYC).", "r²SCAN relaxation of the glass in our DFT code, 6 runs (129 atoms): 93 to 545 s each on 16 vCPUs (AMD EPYC, Intel Xeon).", "levels of the glass in our DFT code, once with HSE06 and twice with dielectric-dependent PBE0, 6 runs (129 atoms): 276 to 616 s each on 16 vCPUs (AMD EPYC, Intel Xeon).", "melt and quench of the film with PET-MAD, 16 runs (154 atoms): 995 to 3,412 s each on 4 vCPUs (AMD EPYC, Intel Xeon).", "relaxation of the sheet on the film with PET-MAD and D3, 16 runs (190 atoms): 307 to 845 s each on 4 vCPUs (AMD EPYC, Intel Xeon).", "r²SCAN+rVV10 relaxation of the stack in our DFT code, 16 runs (190 atoms): 71 to 178 s each on 16 vCPUs (AMD EPYC, Intel Xeon)."]}